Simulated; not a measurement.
{"material": "amorphous SiO₂/largely crystalline HfO₂ with an oxide layer of 75% Ga and 25% Eu", "family": "dipole layers between amorphous silica and largely crystalline hafnia", "design": {"dopant": "Eu", "codopant": "Ga", "share": 75}, "added_cations_1e14_per_cm2": {"Eu": 1.81, "Ga": 5.44}, "method": "Learned potentials made this structure. NEP89 quenched the two films, and PET-MAD relaxed them, and then, with every mass set to 25 u, melted the middle of the stack at 5000 K, held it at 3200 K for 4.5 ps, cooled it to 1400 K in 9 ps and then to 100 K, and relaxed it. r²SCAN in VASP at 420 eV (PAW, Γ point, dipole correction) then relaxed it for up to 12 steps, towards 0.12 eV/Å. Atoms tagged 0 stayed where the potentials put them, and those tagged 2 moved as one body. A threshold shift is the vacuum step of a blank, which is the same stack with a layer of HfO₂, less this stack's. The learned potential is poor for open 4f shells, so it melted Y in place of Eu, and only the DFT relaxation tells the two apart. There Eu is trivalent, with its 4f electrons held in the core, so their levels are left out of the gap. Our DFT code has no PAW file of Eu, Gd or Yb with 4f in the core, so VASP calculated these cells. The undoped ones are our DFT code's.", "check_against_measurements": "This method missed its check: for six elements, differences between mean shifts were 0.32 V off, where 0.25 was allowed and predicting no change gives 0.44. That supports a large change's direction, and not its size. The other quantities are unchecked. No measured shift was compared for Eu. No measured shift was compared for Ga.", "limits": "There is no silicon channel, gate metal or fixed charge, and the layer was put at the interface by hand. The potentials have no explicit long-range electrostatics. PET-MAD's energies favour large dipoles more than r²SCAN's do, so it probably exaggerates differences between layers. The slab's free faces can set its gap. The melt's height is fixed by an assumed volume for each oxide, which the added thickness mostly repeats.", "note": "This is one small glass. Its step scatters from glass to glass by 0.6 to 1.2 V, depending on the layer, so only the mean of many is a prediction. A state's shares are of its weight inside VASP's PAW spheres, and another division would give other shares.", "zero_of_the_shifts": "The blank only adds HfO₂ to HfO₂, which should shift nothing, yet its vacuum step lies 0.26 ± 0.05 V from that of the stack with no layer, for an unknown cause. So the zero of these shifts is unsure by about that much, and those from the blank were mostly more negative than the measured ones. This layer's mean shift is negative from the blank and positive from the stack with no layer, so the calculation doesn't show which way it moves a threshold.", "threshold_shift_of_all_cells_V": {"mean": -0.096, "standard_error": 0.076, "cells": 128, "mean_from_the_stack_with_no_layer": 0.169}, "r2SCAN": {"vacuum_step_hafnia_less_silica_eV": -1.546, "slab_gap_eV": 4.102, "highest_filled_state_shares": {"O": 0.93, "Si": 0.0, "Hf": 0.07, "Eu": 0.0, "Ga": 0.0}, "lowest_empty_state_shares": {"O": 0.34, "Si": 0.01, "Hf": 0.32, "Eu": 0.05, "Ga": 0.28}, "threshold_shift_V": 0.251, "largest_force_left_eV_per_angstrom": 0.178, "dopants": {"Eu": {"effective_coordination_number": 5.91, "oxygen_bond_angstrom": 2.35, "share_of_its_oxygens_on_Si": 0.18, "share_of_its_oxygens_on_Hf": 0.73}, "Ga": {"effective_coordination_number": 4.11, "oxygen_bond_angstrom": 1.882, "share_of_its_oxygens_on_Si": 0.27, "share_of_its_oxygens_on_Hf": 0.73}}, "Si_O_Si_bridges": 44, "oxygens_on_one_Si": 8, "O_O_bonds": 0}, "structure_from_the_learned_potentials": {"cell_angstrom": [10.5, 10.5, 29.0], "elements": "O O Si O O O O Si O O O Si O O O Si O Si Si O O O O O O O Si O Si Si O O O Si O O Si O Si O Si O O O O Si O O Si O Si O O O O Si O O Si O O Si Si O O Si Si O Si Si O O O O Hf O O O O O O O O O Hf Hf O Hf Hf O O Hf O Hf O O O Hf O Hf Hf O O O O O O Hf Hf O O O Hf Hf O O Hf O Hf O O Hf O O O Hf O O O O Hf Hf O Hf O O O Hf O O O O Hf Hf Eu O O O Ga O Ga Ga O O O Ga Ga O O O O Ga Eu O", "tags": "10001001100001100100101100100110101011111001100111110011100001001111001122121112221222121112211211212121222122111212121122221221111222112111212111111111111111111111", "positions_angstrom": [[6.476, 9.152, 9.985], [10.329, 9.98, 5.578], [3.38, 1.358, 6.282], [6.757, 5.049, 8.475], [0.761, 9.438, 10.156], [6.169, 8.656, 5.778], [4.841, 9.188, 7.961], [5.08, 2.034, 14.501], [5.732, 5.611, 13.704], [3.032, 5.545, 5.353], [8.821, 7.913, 5.654], [7.364, 7.682, 6.322], [7.902, 3.769, 6.506], [8.564, 7.495, 10.298], [3.113, 2.347, 10.63], [0.332, 0.782, 6.397], [10.494, 8.426, 7.687], [4.089, 2.11, 9.339], [10.331, 9.633, 8.776], [9.469, 2.91, 8.503], [8.913, 4.904, 10.192], [4.723, 3.605, 9.103], [4.603, 6.258, 9.459], [4.982, 0.783, 9.758], [10.488, 4.592, 6.798], [1.016, 7.548, 5.388], [9.994, 3.799, 9.753], [3.54, 8.05, 6.016], [9.413, 3.357, 6.942], [4.179, 7.23, 10.718], [4.099, 2.226, 13.158], [0.295, 0.471, 8.0], [10.244, 2.794, 10.956], [10.304, 8.426, 6.056], [4.765, 0.55, 15.007], [1.853, 0.997, 5.961], [1.104, 9.954, 11.683], [5.976, 4.693, 11.077], [2.863, 1.831, 12.164], [1.478, 2.462, 12.809], [10.443, 2.054, 12.361], [9.912, 2.078, 6.074], [6.963, 6.157, 6.018], [1.699, 6.592, 14.193], [0.851, 4.586, 9.272], [3.625, 4.202, 6.12], [1.872, 6.428, 7.519], [1.135, 8.742, 12.831], [7.796, 8.525, 9.339], [3.945, 8.784, 10.302], [5.525, 4.915, 9.529], [9.239, 2.371, 13.374], [3.558, 1.579, 7.888], [3.666, 2.724, 5.43], [8.218, 7.375, 17.873], [5.037, 9.679, 9.486], [0.894, 9.919, 17.926], [4.324, 0.111, 5.814], [2.386, 6.914, 6.035], [5.187, 4.408, 6.487], [7.48, 7.823, 7.921], [8.966, 6.193, 11.169], [4.714, 9.126, 6.359], [2.556, 3.998, 7.343], [10.39, 6.256, 11.856], [8.151, 1.628, 14.366], [6.237, 5.833, 12.199], [2.519, 0.232, 11.956], [6.7, 4.818, 6.864], [1.29, 4.928, 7.755], [7.831, 6.053, 12.316], [8.787, 9.79, 9.159], [6.357, 5.692, 23.582], [1.107, 8.446, 21.822], [8.589, 6.065, 16.196], [1.099, 5.719, 21.63], [6.568, 8.979, 16.179], [8.182, 7.579, 14.749], [8.781, 1.742, 15.876], [4.611, 8.448, 21.81], [4.609, 0.473, 21.625], [6.357, 0.442, 23.578], [7.917, 0.064, 14.019], [2.854, 5.694, 23.576], [9.86, 9.566, 22.119], [8.105, 1.729, 23.215], [1.2, 7.46, 18.189], [8.106, 6.978, 23.212], [2.599, 3.579, 17.788], [0.808, 4.646, 18.073], [4.402, 4.842, 17.757], [4.607, 1.731, 23.209], [4.606, 3.197, 21.82], [4.702, 0.67, 19.42], [6.317, 4.553, 19.829], [9.857, 8.131, 23.647], [4.542, 7.502, 17.945], [6.298, 8.499, 18.175], [6.355, 8.134, 23.634], [2.789, 8.723, 18.323], [4.607, 6.983, 23.204], [9.739, 4.696, 15.393], [6.355, 2.884, 23.643], [6.439, 9.784, 19.813], [1.103, 3.194, 21.819], [9.854, 5.689, 23.582], [8.113, 8.443, 21.822], [10.336, 0.89, 16.959], [9.852, 4.313, 22.112], [9.853, 2.882, 23.64], [4.013, 2.266, 18.499], [9.717, 4.501, 20.067], [8.055, 5.905, 19.563], [2.853, 4.314, 22.112], [9.624, 9.684, 20.04], [2.86, 8.133, 23.633], [1.107, 8.475, 15.038], [9.86, 0.441, 23.591], [8.19, 0.579, 19.498], [4.655, 7.774, 14.889], [2.854, 2.883, 23.639], [2.86, 9.566, 22.108], [8.112, 0.468, 21.634], [4.608, 5.718, 21.627], [8.573, 10.034, 17.751], [1.105, 1.73, 23.211], [2.861, 0.442, 23.576], [3.114, 9.918, 19.881], [9.824, 6.99, 19.81], [2.397, 4.687, 16.038], [4.559, 5.981, 19.478], [6.357, 4.315, 22.114], [8.103, 3.19, 21.819], [1.104, 6.98, 23.211], [6.56, 1.695, 19.023], [10.482, 7.148, 16.05], [8.104, 5.718, 21.63], [1.168, 6.004, 19.605], [6.365, 7.066, 19.65], [8.282, 4.634, 17.847], [1.102, 0.471, 21.63], [2.686, 8.997, 16.114], [6.363, 9.566, 22.108], [9.954, 8.534, 18.461], [6.086, 3.423, 17.797], [9.504, 1.892, 18.63], [6.571, 5.854, 16.127], [1.312, 2.181, 17.095], [4.599, 9.447, 15.764], [4.825, 3.175, 15.669], [8.249, 9.396, 15.329], [1.446, 6.899, 12.372], [10.15, 9.798, 15.477], [2.883, 6.612, 11.402], [2.921, 7.144, 19.836], [6.373, 7.232, 14.761], [0.866, 5.43, 15.428], [6.673, 2.308, 14.162], [2.785, 4.546, 19.801], [4.674, 9.958, 17.762], [10.414, 0.45, 12.115], [9.797, 3.666, 18.442], [4.372, 5.42, 15.493], [5.48, 7.188, 11.707]]}, "structure_after_r2SCAN": {"cell_angstrom": [10.5, 10.5, 29.0], "elements": "O O Si O O O O Si O O O Si O O O Si O Si Si O O O O O O O Si O Si Si O O O Si O O Si O Si O Si O O O O Si O O Si O Si O O O O Si O O Si O O Si Si O O Si Si O Si Si O O O O Hf O O O O O O O O O Hf Hf O Hf Hf O O Hf O Hf O O O Hf O Hf Hf O O O O O O Hf Hf O O O Hf Hf O O Hf O Hf O O Hf O O O Hf O O O O Hf Hf O Hf O O O Hf O O O O Hf Hf Eu O O O Ga O Ga Ga O O O Ga Ga O O O O Ga Eu O", "tags": "10001001100001100100101100100110101011111001100111110011100001001111001122121112221222121112211211212121222122111212121122221221111222112111212111111111111111111111", "positions_angstrom": [[6.475, 9.199, 9.971], [10.329, 9.98, 5.578], [3.38, 1.358, 6.282], [6.757, 5.049, 8.475], [0.761, 9.406, 10.13], [6.169, 8.656, 5.778], [4.841, 9.188, 7.961], [4.957, 2.153, 14.351], [5.705, 5.664, 13.681], [3.032, 5.545, 5.353], [8.821, 7.913, 5.654], [7.364, 7.682, 6.322], [7.902, 3.769, 6.506], [8.515, 7.511, 10.33], [2.984, 2.357, 10.529], [0.332, 0.782, 6.397], [10.494, 8.426, 7.687], [4.062, 2.122, 9.326], [10.331, 9.633, 8.776], [9.469, 2.91, 8.503], [8.911, 4.942, 10.128], [4.723, 3.605, 9.103], [4.602, 6.256, 9.484], [4.929, 0.79, 9.783], [10.488, 4.592, 6.798], [1.016, 7.548, 5.388], [9.986, 3.818, 9.736], [3.54, 8.05, 6.016], [9.413, 3.357, 6.942], [4.238, 7.233, 10.758], [4.05, 2.274, 12.971], [0.295, 0.471, 8.0], [10.189, 2.817, 10.944], [10.304, 8.426, 6.056], [4.607, 0.714, 14.966], [1.853, 0.997, 5.961], [1.062, 9.949, 11.643], [5.985, 4.682, 11.077], [2.774, 1.846, 12.066], [1.408, 2.441, 12.771], [10.369, 2.041, 12.322], [9.912, 2.078, 6.074], [6.963, 6.157, 6.018], [1.526, 6.584, 14.24], [0.859, 4.584, 9.272], [3.625, 4.202, 6.12], [1.872, 6.428, 7.519], [1.087, 8.728, 12.776], [7.783, 8.536, 9.339], [3.956, 8.772, 10.325], [5.528, 4.912, 9.532], [9.15, 2.352, 13.312], [3.558, 1.579, 7.888], [3.666, 2.724, 5.43], [7.953, 7.324, 17.699], [5.021, 9.689, 9.489], [0.686, 9.773, 17.721], [4.324, 0.111, 5.814], [2.386, 6.914, 6.035], [5.187, 4.408, 6.487], [7.48, 7.823, 7.921], [8.981, 6.197, 11.144], [4.714, 9.126, 6.359], [2.556, 3.998, 7.343], [10.437, 6.262, 11.765], [8.014, 1.691, 14.297], [6.291, 5.813, 12.195], [2.469, 0.237, 11.896], [6.7, 4.818, 6.864], [1.29, 4.928, 7.755], [7.89, 5.966, 12.323], [8.787, 9.79, 9.149], [6.099, 5.543, 23.294], [0.849, 8.297, 21.534], [8.278, 6.15, 15.953], [0.841, 5.569, 21.342], [6.248, 9.027, 15.973], [7.956, 7.712, 14.6], [8.626, 1.826, 15.815], [4.353, 8.299, 21.522], [4.352, 0.324, 21.337], [6.099, 0.293, 23.29], [7.695, 0.138, 13.997], [2.597, 5.544, 23.288], [9.602, 9.417, 21.831], [7.847, 1.58, 22.926], [1.013, 7.292, 17.926], [7.848, 6.829, 22.924], [2.396, 3.455, 17.587], [0.527, 4.511, 17.799], [4.163, 4.704, 17.583], [4.349, 1.582, 22.92], [4.348, 3.048, 21.531], [4.476, 0.519, 19.173], [6.091, 4.408, 19.604], [9.599, 7.982, 23.358], [4.177, 7.309, 17.619], [5.952, 8.258, 17.85], [6.097, 7.984, 23.346], [2.533, 8.617, 18.102], [4.349, 6.834, 22.915], [9.454, 4.798, 15.175], [6.097, 2.734, 23.355], [6.208, 9.578, 19.488], [0.845, 3.045, 21.531], [9.596, 5.54, 23.294], [7.855, 8.294, 21.533], [10.193, 0.807, 16.771], [9.594, 4.164, 21.824], [9.596, 2.732, 23.351], [3.789, 2.108, 18.264], [9.431, 4.362, 19.79], [7.795, 5.791, 19.307], [2.595, 4.165, 21.824], [9.338, 9.502, 19.727], [2.602, 7.983, 23.345], [0.87, 8.493, 14.9], [9.602, 0.291, 23.303], [7.94, 0.377, 19.204], [4.379, 7.945, 14.532], [2.596, 2.733, 23.351], [2.602, 9.416, 21.82], [7.854, 0.318, 21.346], [4.35, 5.569, 21.338], [8.432, 9.906, 17.335], [0.847, 1.58, 22.923], [2.603, 0.292, 23.288], [2.866, 9.782, 19.654], [9.601, 6.833, 19.513], [2.166, 4.598, 15.894], [4.286, 5.843, 19.247], [6.099, 4.165, 21.825], [7.845, 3.04, 21.531], [0.846, 6.831, 22.922], [6.322, 1.504, 18.784], [10.122, 7.26, 15.974], [7.846, 5.568, 21.342], [0.916, 5.855, 19.34], [6.058, 6.894, 19.359], [8.001, 4.587, 17.565], [0.844, 0.322, 21.342], [2.446, 9.018, 15.92], [6.105, 9.417, 21.82], [9.754, 8.348, 18.151], [5.886, 3.278, 17.54], [9.274, 1.742, 18.447], [6.234, 6.212, 16.116], [1.171, 2.044, 16.882], [4.322, 9.546, 15.539], [4.645, 3.319, 15.458], [8.044, 9.506, 15.347], [1.47, 6.873, 12.382], [10.039, 9.924, 15.201], [3.003, 6.602, 11.556], [2.668, 6.996, 19.618], [6.117, 7.452, 14.556], [0.612, 5.409, 15.444], [6.564, 2.426, 14.08], [2.503, 4.383, 19.552], [4.377, 9.798, 17.556], [10.36, 0.438, 12.053], [9.484, 3.54, 18.147], [4.086, 5.622, 15.403], [5.601, 7.199, 11.667]]}, "run_times": ["melt and quench of 2 cells with the learned potential PET-MAD, 64 runs (164 atoms): 3,142 to 5,667 s each on 4 vCPUs (AMD EPYC).", "r²SCAN relaxation in VASP, 128 runs (164 atoms): 1,102 to 7,473 s each on 16 vCPUs (AMD EPYC, Intel Xeon).", "HSE06 single point in VASP, 4 runs (164 atoms): 1,458 to 1,995 s each on 16 vCPUs (AMD EPYC, Intel Xeon)."]}